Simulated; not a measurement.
{"formula": "LaGaOS2", "space_group": "Pbcm", "property": "surface energy and band edges", "of": {"face": "(0 1 0)", "termination": "S, with La at 1.35 Å beneath it as cut"}, "method": {"name": "r²SCAN on a slab, with HSE06 for the band edges that are marked so", "program": "dft", "known_error": "In our tests on ten faces, ionisation energies were on average 0.4 eV off in HSE06 and 0.8 in r²SCAN, and up to 1.1 and 1.7 too low (MgO), and seven faces' affinities 0.3 and 0.4 eV off on average, and up to 0.9 and 1.2; the surface energy is untested."}, "notes": ["The cut isn't flat, but goes round some atoms.", "The cut breaks 18.6 La–S (3.03 to 3.15 Å) bonds per nm², for the two new faces together.", "The slab is bare and stoichiometric. A learned potential (PET-OMat) chose its cut and starting positions, from which r²SCAN relaxed it, with its middle held. A reconstruction may have been missed.", "The remaining notes are on the crystal's structure and ground state.", "A real form can lie above another if it is made at high pressure or temperature. DFT can also misrank two forms, as r²SCAN puts rutile above anatase, and hcp Co above bcc.", "The gap in r²SCAN is typically 20 to 30% too narrow, by our tests."], "structure": {"cell": {"a": 5.791, "b": 11.51, "c": 5.574}, "sites": [["La", "4d", 0.1501, 0.1075, 0.25], ["Ga", "4d", 0.4815, 0.8351, 0.25], ["O", "4c", 0.3758, 0.25, 0], ["S", "4d", 0.0999, 0.8452, 0.25], ["S", "4d", 0.3427, 0.5096, 0.25]], "relaxed_in": "r²SCAN", "starting_structure": "a calculated one from the Materials Project", "slab": {"atoms": 40, "thickness_A": 23.0, "surface_cell": {"a": 5.57, "b": 5.79, "gamma": 90.0}}}, "values": {"surface_energy_J_per_m2": 0.75, "ionisation_energy_eV": 6.02, "electron_affinity_eV": 3.69, "ionisation_energy_hse06_eV": 6.42, "electron_affinity_hse06_eV": 3.38, "gap_at_face_eV": 2.33, "tensile_surface_stress_averaged_over_directions_N_per_m": 1.1, "outer_atoms_move_out_from_slab_middle_A": {"S": 0.02}}, "ground_state": {"method": "r²SCAN", "program": "dft", "energy_above_hull_meV_per_atom": 13, "magnetic_order": "none"}, "notes_on_the_results": {"notes": ["The remaining notes are on the crystal's structure and ground state.", "The crystal lies 13 meV per atom above another structure of this formula, one built by analogy with a form of LaGaOSe₂, in space group Pca2_1."]}, "run_times": {"this_property": ["The learned potential PET-OMat, first guess at the structure, which DFT may not use (20 atoms): 22 s on 4 vCPUs (Intel Xeon).", "The learned potential PET-OMat, screening and relaxations of candidate slabs, 3 runs (at most 128 atoms): from 44 s (1 face) to 8.1 min (12 faces) on 16 vCPUs, summing to 11 min.", "r²SCAN relaxation in a fixed cell, 6 runs (cell with vacuum): from 12 s (20 atoms, 9 k-points, 6 steps) to 1.8 min (100 atoms, 4 k-points, 7 steps) on 16 vCPUs (AMD EPYC), summing to 4.9 min.", "r²SCAN single point, 7 runs (cell with vacuum): from 18 s (60 atoms, 3 k-points) to 49 s (100 atoms, 6 k-points) on 16 vCPUs (AMD EPYC), summing to 3.4 min.", "r²SCAN single point, 5 runs (20 atoms): from 18 s (9 k-points, cell with vacuum) to 29 s (16 k-points, cell with vacuum) on 4 vCPUs (AMD EPYC), summing to 1.9 min.", "r²SCAN single point with band energies, 3 runs (cell with vacuum): from 54 s (40 atoms, 16 k-points, bands at 38 k-points) to 2.5 min (100 atoms, 6 k-points, bands at 17 k-points) on 16 vCPUs (AMD EPYC), summing to 5.3 min.", "r²SCAN single point with band energies, 2 runs (20 atoms, bands at 1 k-point): 13 s (18 k-points) and 17 s (24 k-points) on 4 vCPUs (AMD EPYC).", "HSE06 single point with band energies (20 atoms, 24 k-points, bands at 3 k-points): 38 s on 16 vCPUs (AMD EPYC).", "HSE06 single point, 3 runs (cell with vacuum): from 7.0 min (20 atoms, 9 k-points) to 80 min (60 atoms, 3 k-points) on 16 vCPUs (AMD EPYC), summing to 2.5 h.", "Together these used 47 vCPU-hours.", "These runs were for 3 cuts of its faces together."]}}